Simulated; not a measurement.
{"molecule": "PH2Et", "what": "How ethylphosphine ionises, takes up an electron and breaks into ions, in the gas", "formula": "C2H7P", "ligands": {"Et": "ethyl"}, "about": "Each species is calculated as one molecule in vacuum, in its lowest form found. Molecules are chosen to fill series, and some have never been made.", "series": ["The ions of MH2Et, in the gas", "The ions of PH2X, in the gas", "The ions of PHₙEt, in the gas", "The ions of PH₃₋ₙEtₙ, in the gas", "Ions by the loss of H from MH2Et, in the gas", "Ions by the loss of H from PH2X, in the gas", "Ions by the loss of Et from MH2Et, in the gas", "Ions by the loss of X from PH2X, in the gas", "Ions by the loss of Et from PHₙEt, in the gas"], "method": {"program": "PySCF 2.15.1, with density fitting. Our own code converges most of its orbitals, by direct minimisation, moves the atoms, and does some of its sums in a faster order.", "structures": "Relaxed in ωB97X-D3(BJ) and def2-TZVP (def2-SVP on C and H past 12 atoms), with core potentials beyond Kr, and with diffuse s and p functions for an anion. Differences of its forces gave the harmonic vibrations. Hirshfeld's charges and spins rest on spherical, spin-restricted Hartree–Fock atoms in their ground configurations, with fractional fillings.", "search": "A neutral's shapes, conformers and spins were searched with the learned potential OrbMol-v2, and then with DFT. Each ion was relaxed in its likely spins, first in def2-SVP, from the neutral's structure, from forms that the potential proposed and, with up to 8 atoms, from stretched and bent ones. It's the lowest form that any start reached, even if its bonds changed. Other isomers weren't searched for, and may lie lower.", "energies": "Differences of single points on those structures, with all electrons and scalar relativity (X2C), in x2c-TZVPPall with diffuse s, p and d functions (on H, x2c-TZVPall with a diffuse s). Each electronic state is the lowest found in ωB97X-D3(BJ), and the other methods start from it. Open shells are unrestricted, and so is a singlet where that was found to lower it. The main method is ωB97M-V, whose VV10 term is added after convergence, and B2GP-PLYP is a double hybrid. Each species has the spin that is lowest in ωB97M-V, unless all three other functionals put another lower. PBE0, and r²SCAN more so, tend to spread a hole or an extra electron too widely, which makes such ions too stable. An anion counts only if it holds its electron, in ωB97M-V and at its own structure, since the energy of one that doesn't depends on the basis.", "CCSD(T)": "On BHandHLYP's determinant of the same state, in x2c-QZVPPall with diffuse s to f functions (on H, x2c-TZVPPall with diffuse s and p). The empty orbitals are cut to the natural ones with fillings over about 10⁻⁴, and MP2 adds the rest. The valence is correlated, with the outer core of groups 1 to 12 and the filled d shell of groups 13 and 14. It isn't extrapolated to a complete basis.", "shared_terms": "Every method's value includes the same spin–orbit shift, from two-component X2C with Boettger's screening, in a split-valence basis, with 30% exact and 70% non-collinear Slater exchange, whose spin part is scaled where a transition metal's spin would otherwise change. In tests that scaling itself lowered a state by up to 0.14 eV (2% of an ionisation energy), and which states had it isn't recorded. The shift can also miss much of a degenerate level's lowering, which matters most in small radicals of heavy metals. Adiabatic values and thresholds are for 0 K, with the same unscaled zero-point energies. Vertical ones have none. An affinity is positive where the anion lies below the neutral.", "neutrals_whose_search_was_refined_in_PBE0-D3(BJ)_in_dft": ["PH2Et", "PH2", "C2H5"]}, "checks_against_measurements": ["On 58 measured vertical ionisation energies of main-group molecules (all closed-shell, and mostly halides, hydrides and organics), ωB97M-V is off by a mean of 0.14 eV (1.3%), which passes the limit of 3% that was set beforehand, as do its trends. Its mean signed error is -0.7%, and its largest is 0.64 eV. Its differences between related molecules are 8% off, and 123 of the 123 that are clearly not zero have the right sign. The other methods' mean errors are PBE0-D3(BJ) 2.6% on 58, r²SCAN-D4 3.9% on 58, B2GP-PLYP-D3(BJ) 1.5% on 58, CCSD(T) 0.8% on 57.", "On 34 measured adiabatic ionisation energies of main-group molecules (mostly small hydrides, halides and alkyls, and none of Ga, In, Sn or Zn), ωB97M-V is off by a mean of 0.16 eV (1.6%), which passes the limit of 3% that was set beforehand, as do its trends. It had no case like this one, so this counts as unchecked.", "On 16 measured thresholds of dissociative ionisation (of halomethanes, three hydrides and three carbonyls), ωB97M-V is off by a mean of 0.25 eV (2.1%), which passes the limit of 3% that was set beforehand, as do its trends. It had no case like this one, so this counts as unchecked.", "Vertical affinities and the other thresholds have no check of their own."], "check_of_the_search": "120 of these molecules, of up to 25 atoms, were drawn at random and calculated again from other starts, with twice the search. Of 63 main-group ones, 59 kept their ionisation energies and adiabatic affinity within 0.05 eV (about 0.5% of an ionisation energy), and in 1 a value changed by over 0.2 eV or only one search found the ion. Of 57 with a transition metal, 54 kept their ionisation energies and adiabatic affinity within 0.05 eV (about 0.5% of an ionisation energy), and in none a value changed by over 0.2 eV or only one search found the ion.", "check_in_a_second_code": "Psi4 1.11 repeated ωB97M-V's single points for 56 small molecules drawn at random, from its own first guess and with no search for the electronic state. Of 99 adiabatic ionisation energies and affinities, 88 agree within 0.02 eV (about 0.2% of an ionisation energy, or 1% of an affinity), and 9 differ by over 0.1 eV. In 8 of those Psi4's total energies are the higher, as they would be if it stopped in a higher state. The median difference is 0.3 meV. ", "ionisation": {"vertical_ionisation_energy": {"eV": {"ωB97M-V": 9.47, "PBE0-D3(BJ)": 9.31, "r²SCAN-D4": 9.24, "B2GP-PLYP-D3(BJ)": 9.38, "CCSD(T)": 9.52}, "agreement": "They agree on its sign, and span 0.28 eV (3% of ωB97M-V's).", "of_which_eV": {"spin–orbit": 0.0}}, "adiabatic_ionisation_energy": {"eV": {"ωB97M-V": 8.82, "PBE0-D3(BJ)": 8.65, "r²SCAN-D4": 8.59, "B2GP-PLYP-D3(BJ)": 8.69, "CCSD(T)": 8.84}, "agreement": "They agree on its sign, and span 0.25 eV (3% of ωB97M-V's).", "of_which_eV": {"zero-point": -0.02, "spin–orbit": 0.0}}, "the_ion's_relaxation_from_the_neutral's_structure_in_ωB97M-V_eV": -0.63, "the_orbital_that_is_emptied_in_ωB97M-V": {"percent_on": {"P 3p": 70, "P 3s": 12, "C 2p": 10, "H 1s": 6}, "rms_radius_Å": 1.6, "without_that_electron_it_is_a": "doublet"}}, "attachment": {"notes": ["At the neutral's structure, PH2Et⁻ isn't bound in these calculations, so no vertical affinity is given.", "No form of PH2Et⁻ was found that holds its electron and lies less than 1 eV above PH2Et, in ωB97X-D3(BJ) and without zero-point energy."]}, "breaking": {"a_threshold_is": "The least energy that an electron has to bring, for two parts at rest in their lowest forms. An ion can appear later than that, since no barrier or rate of breaking is calculated, and attachment happens only at the molecule's resonances, which aren't calculated either. A negative threshold means that the step gives out energy. To break a bond into neutrals or an ion pair, an electron usually has to excite the molecule first, which can take several eV more than the energy given. Only the breaks that are listed were calculated, and another, such as one within a ligand or the loss of H2 or HX, may need less.", "breaks": [{"parts": [{"species": "PHEt", "name": "ethylhydridophosphorus", "spins": {"PHEt": "doublet", "PHEt⁺": "singlet", "PHEt⁻": "singlet"}, "in_ωB97M-V_eV": {"adiabatic ionisation energy, to PHEt⁺ (rearranged)": 7.81, "adiabatic electron affinity": 0.98}, "notes": ["PHEt⁺ has 1 new P–C contact at a bonding distance (2.10 Å)."]}, {"species": "H", "name": "hydrogen atom", "spins": {"H": "doublet", "H⁺": "singlet", "H⁻": "singlet"}, "in_ωB97M-V_eV": {"adiabatic ionisation energy": 13.45, "adiabatic electron affinity": 0.76}}], "thresholds": [{"bond dissociation energy at 0 K": "PH2Et → PHEt + H", "eV": {"ωB97M-V": 3.47, "PBE0-D3(BJ)": 3.31, "r²SCAN-D4": 3.31, "B2GP-PLYP-D3(BJ)": 3.35, "CCSD(T)": 3.45}, "agreement": "They agree on its sign, and span 0.16 eV (5% of ωB97M-V's).", "of_which_eV": {"zero-point": -0.28, "spin–orbit": 0.0}}, {"dissociative ionisation": "e⁻ + PH2Et → PHEt⁺ (rearranged) + H + 2 e⁻", "eV": {"ωB97M-V": 11.28, "PBE0-D3(BJ)": 11.23, "r²SCAN-D4": 11.3, "B2GP-PLYP-D3(BJ)": 11.32, "CCSD(T)": 11.42}, "agreement": "They agree on its sign, and span 0.19 eV (2% of ωB97M-V's).", "of_which_eV": {"zero-point": -0.27, "spin–orbit": 0.0}, "dissociation_energy_of_PH2Et⁺_into_these_in_ωB97M-V_eV": 2.46}, {"dissociative ionisation": "e⁻ + PH2Et → PHEt + H⁺ + 2 e⁻", "eV": {"ωB97M-V": 16.92, "PBE0-D3(BJ)": 16.95, "r²SCAN-D4": 16.91, "B2GP-PLYP-D3(BJ)": 16.93, "CCSD(T)": 17.05}, "agreement": "They agree on its sign, and span 0.14 eV (1% of ωB97M-V's).", "of_which_eV": {"zero-point": -0.28, "spin–orbit": 0.0}, "dissociation_energy_of_PH2Et⁺_into_these_in_ωB97M-V_eV": 8.1}, {"dissociative attachment": "e⁻ + PH2Et → PHEt⁻ + H", "eV": {"ωB97M-V": 2.49, "PBE0-D3(BJ)": 2.44, "r²SCAN-D4": 2.44, "B2GP-PLYP-D3(BJ)": 2.47, "CCSD(T)": 2.44}, "agreement": "They agree on its sign, and span 0.05 eV (2% of ωB97M-V's).", "of_which_eV": {"zero-point": -0.31, "spin–orbit": 0.0}}, {"dissociative attachment": "e⁻ + PH2Et → PHEt + H⁻", "eV": {"ωB97M-V": 2.71, "PBE0-D3(BJ)": 2.73, "r²SCAN-D4": 2.63, "B2GP-PLYP-D3(BJ)": 2.84, "CCSD(T)": 2.73}, "agreement": "They agree on its sign, and span 0.21 eV (8% of ωB97M-V's).", "of_which_eV": {"zero-point": -0.28, "spin–orbit": 0.0}}, {"ion pair": "e⁻ + PH2Et → PHEt⁺ (rearranged) + H⁻ + e⁻", "eV": {"ωB97M-V": 10.52, "PBE0-D3(BJ)": 10.65, "r²SCAN-D4": 10.62, "B2GP-PLYP-D3(BJ)": 10.81, "CCSD(T)": 10.7}, "agreement": "They agree on its sign, and span 0.29 eV (3% of ωB97M-V's).", "of_which_eV": {"zero-point": -0.27, "spin–orbit": 0.0}}]}, {"parts": [{"species": "PH2", "name": "phosphorus dihydride", "spins": {"PH2": "doublet", "PH2⁺": "singlet", "PH2⁻": "singlet"}, "in_ωB97M-V_eV": {"adiabatic ionisation energy": 9.68, "adiabatic electron affinity": 1.23}}, {"species": "C2H5", "name": "ethyl radical", "spins": {"C2H5": "doublet", "C2H5⁺": "singlet", "C2H5⁻": "singlet"}, "in_ωB97M-V_eV": {"adiabatic ionisation energy": 7.99, "adiabatic electron affinity": -0.24}}], "thresholds": [{"bond dissociation energy at 0 K": "PH2Et → PH2 + C2H5", "eV": {"ωB97M-V": 2.97, "PBE0-D3(BJ)": 2.85, "r²SCAN-D4": 2.64, "B2GP-PLYP-D3(BJ)": 2.85, "CCSD(T)": 2.92}, "agreement": "They agree on its sign, and span 0.33 eV (11% of ωB97M-V's).", "of_which_eV": {"zero-point": -0.29, "spin–orbit": 0.0}}, {"dissociative ionisation": "e⁻ + PH2Et → PH2⁺ + C2H5 + 2 e⁻", "eV": {"ωB97M-V": 12.65, "PBE0-D3(BJ)": 12.84, "r²SCAN-D4": 12.8, "B2GP-PLYP-D3(BJ)": 12.64, "CCSD(T)": 12.71}, "agreement": "They agree on its sign, and span 0.20 eV (2% of ωB97M-V's).", "of_which_eV": {"zero-point": -0.29, "spin–orbit": 0.0}, "dissociation_energy_of_PH2Et⁺_into_these_in_ωB97M-V_eV": 3.82}, {"dissociative ionisation": "e⁻ + PH2Et → PH2 + C2H5⁺ + 2 e⁻", "eV": {"ωB97M-V": 10.96, "PBE0-D3(BJ)": 11.01, "r²SCAN-D4": 10.93, "B2GP-PLYP-D3(BJ)": 10.94, "CCSD(T)": 11.01}, "agreement": "They agree on its sign, and span 0.08 eV (1% of ωB97M-V's).", "of_which_eV": {"zero-point": -0.26, "spin–orbit": 0.0}, "dissociation_energy_of_PH2Et⁺_into_these_in_ωB97M-V_eV": 2.14}, {"dissociative attachment": "e⁻ + PH2Et → PH2⁻ + C2H5", "eV": {"ωB97M-V": 1.74, "PBE0-D3(BJ)": 1.7, "r²SCAN-D4": 1.52, "B2GP-PLYP-D3(BJ)": 1.74, "CCSD(T)": 1.7}, "agreement": "They agree on its sign, and span 0.22 eV (13% of ωB97M-V's).", "of_which_eV": {"zero-point": -0.31, "spin–orbit": 0.0}}, {"dissociative attachment": "e⁻ + PH2Et → PH2 + C2H5⁻", "eV": {"ωB97M-V": 3.21, "PBE0-D3(BJ)": 3.24, "r²SCAN-D4": 3.08, "B2GP-PLYP-D3(BJ)": 3.19, "CCSD(T)": 3.14}, "agreement": "They agree on its sign, and span 0.16 eV (5% of ωB97M-V's).", "of_which_eV": {"zero-point": -0.33, "spin–orbit": 0.0}}, {"ion pair": "e⁻ + PH2Et → PH2⁻ + C2H5⁺ + e⁻", "eV": {"ωB97M-V": 9.73, "PBE0-D3(BJ)": 9.87, "r²SCAN-D4": 9.8, "B2GP-PLYP-D3(BJ)": 9.83, "CCSD(T)": 9.79}, "agreement": "They agree on its sign, and span 0.14 eV (1% of ωB97M-V's).", "of_which_eV": {"zero-point": -0.27, "spin–orbit": 0.0}}]}], "notes": ["In ωB97M-V the lowest dissociative ionisation here is e⁻ + PH2Et → PH2 + C2H5⁺ + 2 e⁻, at 10.96 eV. It's the lowest in the other methods too.", "In ωB97M-V the lowest dissociative attachment here is e⁻ + PH2Et → PH2⁻ + C2H5, at 1.74 eV. It's the lowest in the other methods too."]}, "structures": [{"species": "PH2Et", "spin": "singlet", "in_ωB97X-D3(BJ)": {"parts": [{"part": "P", "count": 1, "Hirshfeld_charge_e": 0.04}, {"part": "H", "count": 2, "distances_Å": {"P–H": 1.418}, "Hirshfeld_charge_e": -0.01}, {"part": "Et", "count": 1, "distances_Å": {"P–C": 1.85}, "Hirshfeld_charge_e": -0.03}], "angles_degrees": {"C–P–H": [97, 98], "H–P–H": [93]}, "zero_point_energy_eV": 2.29, "atoms_Å": "P 0.000 0.000 0.000; H 0.241 0.891 -1.076; H 1.326 -0.501 -0.005; C -0.041 -1.769 -2.256; C -0.775 -1.362 -0.983; H 0.972 -2.112 -2.029; H -0.563 -2.577 -2.777; H 0.044 -0.923 -2.943; H -0.877 -2.216 -0.305; H -1.796 -1.038 -1.211"}}, {"species": "PH2Et⁺", "spin": "doublet", "⟨S²⟩_in_ωB97M-V": 0.75, "starts_relaxed": {"by the learned potential": 22, "by DFT": 3}, "in_ωB97X-D3(BJ)": {"parts": [{"part": "P", "count": 1, "Hirshfeld_charge_e": 0.53, "Hirshfeld_spin": 0.79}, {"part": "H", "count": 2, "distances_Å": {"P–H": 1.403}, "Hirshfeld_charge_e": 0.09, "Hirshfeld_spin": 0.04}, {"part": "Et", "count": 1, "distances_Å": {"P–C": 1.794}, "Hirshfeld_charge_e": 0.28, "Hirshfeld_spin": 0.14}], "angles_degrees": {"C–P–H": [113, 114], "H–P–H": [108]}, "zero_point_energy_eV": 2.273, "atoms_Å": "P 0.000 0.000 0.000; H 0.097 1.165 -0.775; H 1.294 -0.365 0.401; C -0.143 -1.723 -2.097; C -0.899 -1.325 -0.810; H 0.860 -2.095 -1.881; H -0.709 -2.529 -2.569; H -0.079 -0.895 -2.804; H -0.973 -2.154 -0.101; H -1.907 -0.959 -1.020"}}], "run_times": ["ωB97X-D3(BJ) relaxations of a neutral species, with its vibrations, and its single points in four functionals and with spin–orbit coupling, and its ions at that structure, its Hartree–Fock orbitals and its dipole in small fields, in PySCF, 5 runs (1 to 10 atoms): 6 to 389 s each on 4 vCPUs (AMD EPYC).", "CCSD(T) in a quadruple-zeta basis, in PySCF, 14 runs (1 to 10 atoms): 4 to 169 s each on 4 vCPUs (AMD EPYC, Intel Xeon).", "search over the ions' shapes, conformers and spins, with the learned potential OrbMol-v2, 4 runs (3 to 10 atoms): 16 to 40 s each on 4 vCPUs (AMD EPYC).", "ωB97X-D3(BJ) relaxations of a cation, with its vibrations, and its single points in four functionals and with spin–orbit coupling, in PySCF, 5 runs (1 to 10 atoms): 4 to 382 s each on 4 vCPUs (AMD EPYC).", "ωB97X-D3(BJ) relaxations of an anion, in PySCF (10 atoms): 61 s on 4 vCPUs (AMD EPYC).", "search over shapes, conformers and spins, with the learned potential OrbMol-v2 (9 atoms): 16 s on 4 vCPUs (AMD EPYC).", "ωB97X-D3(BJ) relaxations of an anion, with its vibrations, and its single points in four functionals and with spin–orbit coupling, in PySCF, 4 runs (1 to 9 atoms): 4 to 204 s each on 4 vCPUs (AMD EPYC, Intel Xeon)."]}